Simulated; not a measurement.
{"formula": "Pd2SnBi", "space_group": "Pmmn", "property": "plasma frequency and Fermi velocity", "method": {"name": "r²SCAN", "program": "The DFT code and BoltzTraP2 26.3.1", "known_error": "In our tests on 28 metals, its plasma frequencies missed the measured ones by 13% in the median and were mostly too high, most of all in the magnets Fe and FeSn, at 1.7 and 2.6 times the measured."}, "notes": ["BoltzTraP2 interpolated the bands from 1372 irreducible k-points. The sums over the Fermi surface are at 300 K, without spin–orbit coupling. The plasma frequency is Drude's, unscreened. All electrons are taken to have one mean free path λ, which isn't calculated. Correlations that make electrons heavier are left out."], "structure": {"origin_choice": 2, "cell": {"a": 4.168, "b": 5.649, "c": 7.249}, "sites": [["Pd", "4e", 0.25, 0.5029, 0.2348], ["Sn", "2a", 0.25, 0.25, 0.9175], ["Bi", "2b", 0.25, 0.75, 0.5841]], "relaxed_in": "r²SCAN", "starting_structure": "a calculated one from the Alexandria database"}, "values": {"plasma_frequency_eV": 5.61, "rms_fermi_velocity_1e5_m_per_s": 7.17, "resistivity_times_mean_free_path_1e-16_ohm_m2": 12.6, "lowest_plasma_frequency_eV": 5.17, "highest_plasma_frequency_eV": 5.94, "resistivity_times_mean_free_path_along_best_axis_1e-16_ohm_m2": 11.2, "resistivity_times_mean_free_path_along_worst_axis_1e-16_ohm_m2": 14.1}, "ground_state": {"method": "r²SCAN", "program": "dft", "energy_above_hull_meV_per_atom": 13, "magnetic_order": "none"}, "notes_on_the_results": {"notes": ["The plasma frequency is 5.94 eV along a, 5.69 along c and 5.17 along b, with a root mean square of 5.61. On their own k-mesh, these sums have 0.50 states per eV and atom at the Fermi level.", "The resistivity times λ is 11.2 × 10⁻¹⁶ Ω m² along a, 13.0 along c and 14.1 along b, with a harmonic mean of 12.6."]}, "run_times": {"this_property": ["r²SCAN single point with band energies (8 atoms, 280 k-points, bands at 90 k-points): 21 s on 4 vCPUs (AMD EPYC).", "r²SCAN single point with band energies, 6 runs (8 atoms, 280 k-points): from 9 s (bands at 216 k-points) to 23 s (bands at 1,372 k-points) on 16 vCPUs (AMD EPYC), summing to 87 s.", "BoltzTraP2, band interpolation and Boltzmann transport, 4 runs (8 atoms, 6 bands): from 10 s (510 irreducible k-points) to 19 s (1,372 irreducible k-points) on 4 vCPUs (AMD EPYC), summing to 54 s.", "Together these used 28 vCPU-minutes."]}}